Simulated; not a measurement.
{"formula": "Cs2CuBr3", "space_group": "C2/c", "property": "band gap", "method": {"name": "HSE06, without phonons or spin–orbit coupling, but for the values that name the coupling", "program": "dft", "known_error": "In our tests on 80 compounds of Cu or Ag, HSE06 missed the measured gap by 0.35 eV on average, and was usually too narrow."}, "notes": ["The remaining notes are on the crystal's structure and ground state.", "r²SCAN binds monovalent Cu in halides too weakly against divalent Cu and the metal, by 0.3 to 0.5 eV for each Cu atom in our tests against measurement. So it makes the real CuCl, CuBr and CuI unstable, and halides with less Cu too stable."], "structure": {"cell": {"a": 11.336, "b": 8.662, "c": 9.633, "beta": 114.62}, "sites": [["Cs", "8f", 0.1515, 0.2034, 0.1579], ["Cu", "4e", 0, 0.5834, 0.25], ["Br", "4e", 0, 0.8567, 0.25], ["Br", "8f", 0.152, 0.4439, 0.4575]], "relaxed_in": "r²SCAN+rVV10", "starting_structure": "a calculated one from the Alexandria database"}, "values": {"band_gap_eV": 4.0, "gap_type": "direct", "valence_top_at": "Γ", "conduction_bottom_at": "Γ", "least_direct_gap_eV": 4.0, "band_gap_with_spin_orbit_eV": 3.97}, "ground_state": {"method": "r²SCAN+rVV10", "program": "dft", "energy_above_hull_meV_per_atom": 17, "band_gap_eV": 2.8, "magnetic_order": "none"}, "notes_on_the_results": {"notes": ["The gap with spin–orbit coupling is HSE06's, less the 0.03 eV that the coupling takes from the gap in r²SCAN on this structure."]}, "run_times": {"this_property": ["HSE06 single point with band energies (12 atoms, 30 k-points, bands at 4 k-points): 16 s on 16 vCPUs (AMD EPYC).", "r²SCAN single point (12 atoms, 30 k-points): 13 s on 4 vCPUs (Intel Xeon).", "r²SCAN single point (12 atoms, 128 k-points): 12 s on 16 vCPUs (Intel Xeon).", "r²SCAN single point with band energies (12 atoms, 30 k-points, bands at 78 k-points): 7 s on 16 vCPUs (AMD EPYC).", "r²SCAN single point with band energies (12 atoms, 30 k-points, bands at 5 k-points): 12 s on 4 vCPUs (Intel Xeon).", "r²SCAN+SOC single point with band energies (12 atoms, 30 k-points, with a search for the band edges over many further k-points): 19 s on 16 vCPUs (Intel Xeon).", "Together these used 16 vCPU-minutes.", "Of these, the runs added for a study of the band edges with spin–orbit coupling (methods run: r²SCAN, r²SCAN+SOC) used 12 vCPU-minutes.", "A calculation may also rest on runs that weren't added for it."]}}